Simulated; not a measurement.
{"formula": "Y(SH)2Cl", "space_group": "P2_1/m", "property": "spin–orbit splittings at the band edges", "method": {"name": "r²SCAN with spin–orbit coupling", "program": "dft", "known_error": "In our tests on 11 semiconductors with no atom heavier than tellurium, r²SCAN's split-off energies were typically 5% under the measured ones (in Carrier and Wei, arXiv:cond-mat/0403409), while its gaps are usually too narrow, and its spin splittings have had only one test against measurement (Sakano et al., arXiv:1205.3005)."}, "notes": ["The bands, and so the gap, were made self-consistent with spin–orbit coupling, with no atom moved.", "The crystal has an inversion, which with time reversal keeps every level twofold, so no band's spins are split.", "The remaining notes are on the crystal's structure and ground state.", "The gap in r²SCAN+rVV10 is typically 20 to 30% too narrow, by our tests."], "values": {"r²SCAN_gap_without_the_coupling_eV": 2.61, "r²SCAN_gap_with_the_coupling_eV": 2.61, "valence_top_at": "Γ", "conduction_bottom_at": "Γ", "valence_spin_splitting_meV": 0, "valence_spin_splitting_coefficient_α_eV_Å": 0, "conduction_spin_splitting_meV": 0, "conduction_spin_splitting_coefficient_α_eV_Å": 0}, "structure": {"cell": {"a": 7.347, "b": 3.87, "c": 7.928, "beta": 102.98}, "sites": [["Y", "2e", 0.1304, 0.25, 0.2734], ["H", "2e", 0.2758, 0.25, 0.8475], ["H", "2e", 0.6486, 0.25, 0.3737], ["S", "2e", 0.1151, 0.25, 0.902], ["S", "2e", 0.8294, 0.25, 0.4577], ["Cl", "2e", 0.6138, 0.25, 0.7694]], "relaxed_in": "r²SCAN+rVV10", "starting_structure": "a calculated one, made by putting other elements into a structure from the Materials Project or the Crystallography Open Database and relaxing it with the learned potential PET-OMat"}, "ground_state": {"method": "r²SCAN+rVV10", "program": "dft", "energy_above_hull_meV_per_atom": 10, "magnetic_order": "none"}, "notes_on_the_results": {"notes": ["Without the coupling, neither edge is a threefold level that lies clear of the other bands, so no split-off energy is given."]}, "run_times": {"this_property": ["r²SCAN single point, 2 runs (12 atoms): 8 s (36 k-points) and 17 s (180 k-points) on 4 vCPUs (Intel Xeon).", "r²SCAN single point with band energies (12 atoms, 36 k-points, bands at 113 k-points): 7 s on 16 vCPUs (Intel Xeon).", "r²SCAN single point with band energies (12 atoms, 36 k-points, bands at 5 k-points): 9 s on 4 vCPUs (Intel Xeon).", "r²SCAN+SOC single point with band energies (12 atoms, 36 k-points, with a search for the band edges over many further k-points): 10 s on 16 vCPUs (Intel Xeon).", "Together these used 6.8 vCPU-minutes."]}}